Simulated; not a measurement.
{"formula": "RuAs2", "space_group": "Pnnm", "property": "an insulator's gap by self-consistent GW, with excitons in the screening", "method": {"name": "QSGW with the vertex, starting from the crystal as relaxed in r²SCAN", "program": "VASP 6.6.1; our DFT code", "as_run": ["QSGW with the vertex, by VASP on top of our DFT code's G₀W₀, on the structure that r²SCAN relaxed in our DFT code, without spin–orbit coupling or phonons. Starting from HSE06, the levels and orbitals are iterated in both G and the screening, first plainly and then with the attraction between electrons and holes in the screening."], "by_quantity": ["band gap, least direct gap: QSGW with the vertex"], "in_general": "Quasiparticle self-consistent GW, with a vertex that adds the attraction between electrons and holes to its screening, and so removes most of plain QSGW's excess. A like method missed measured gaps by 0.3 eV on average over 101 crystals (Großmann and colleagues, 2025). Spin–orbit coupling and phonons, which both narrow gaps, are left out. Our DFT code calculates the first step and VASP the further cycles. Our own scripts extrapolate the first step in plane waves and k-points, add the cycles' change, corrected for their coarse mesh, and interpolate onto denser bands."}, "notes": ["QSGW with the vertex, by VASP on top of our DFT code's G₀W₀, on the structure that r²SCAN relaxed in our DFT code, without spin–orbit coupling or phonons. Starting from HSE06, the levels and orbitals are iterated in both G and the screening, first plainly and then with the attraction between electrons and holes in the screening.", "The attraction between electrons and holes makes the electrons screen more strongly, and that is what narrows the gap."], "structure": {"cell": {"a": 5.435, "b": 6.202, "c": 3.001}, "sites": [["Ru", "2a", 0, 0, 0], ["As", "4g", 0.1708, 0.3668, 0]], "relaxed_in": "r²SCAN", "starting_structure": "a measured one from the Crystallography Open Database"}, "values": {"band_gap_by_QSGW_with_the_vertex_in_eV": 0.81, "least_direct_gap_by_QSGW_with_the_vertex_in_eV": 1.18}, "notes_on_the_results": {"notes": ["Band gap by QSGW with the vertex: 0.81 eV, indirect, from the zone-boundary point k = (0, 0.5, 0.5) to a point near k = (0, 0, 0.23). The least direct gap is 1.18 eV, at a point near k = (0.02, 0.22, 0.24). In r²SCAN the valence-band top lies elsewhere, at a point near k = (0.5, 0.5, 0.16). Here k is in the reciprocal axes of the conventional cell.", "Between the two edge states HSE06 gives a gap of 1.01 eV, one step of GW from it gives 1.12, QSGW gives 0.90 and QSGW with the vertex gives 0.81."], "on_the_method": {"caveats": ["The vertex's step is from 16 k-points, with 18 filled bands and 34 empty ones. The numerical error is about ±0.23 eV, its largest part from the wide broadening with which the cycles were run."], "uncertainty_of_the_calculation": {"band gap": "0.23 eV"}}}, "run_times": {"this_calculation": ["Our DFT code, G₀W₀@HSE06 quasiparticle energies with their ground state (6 atoms, 64 k-points, 276 bands, 100 eV screening cutoff): 66 s on 4 vCPUs (AMD EPYC).", "Our DFT code, G₀W₀@HSE06 quasiparticle energies with their ground state (6 atoms, 128 k-points, 276 bands, 100 eV screening cutoff): 45 s on 16 vCPUs (Intel Xeon).", "Our DFT code, G₀W₀@r²SCAN quasiparticle energies with their ground state, 4 runs (6 atoms, 4 k-points): from 4 s (276 bands, 100 eV screening cutoff) to 36 s (1,884 bands, 400 eV screening cutoff) on 4 vCPUs (AMD EPYC), summing to 59 s.", "Our DFT code, r²SCAN single point with band energies (6 atoms, 224 k-points, bands at 34 k-points): 5 s on 4 vCPUs (AMD EPYC)."]}}